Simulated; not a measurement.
{"formula": "PdS2", "space_group": "Pbca", "property": "electronic permittivity and Born charges", "method": {"name": "HSE06 perturbation theory, with the ions held, on the structure from r²SCAN+rVV10", "program": "dft", "known_error": "In our tests of HSE06 on 19 crystals without moments, the electronic permittivity was typically 2% from the measured one, and at worst 35% too low."}, "notes": ["The structure's stability wasn't tested in HSE06."], "caution": "Some of these results are doubtful; see the notes after them.", "structure": {"cell": {"a": 5.479, "b": 5.562, "c": 7.512}, "sites": [["Pd", "4a", 0, 0, 0], ["S", "8c", 0.1049, 0.1104, 0.4175]], "relaxed_in": "r²SCAN+rVV10", "starting_structure": "a measured one from the Crystallography Open Database"}, "values": {"electronic_permittivity": null, "refractive_index": null, "principal_refractive_indices": null, "birefringence": null, "reflectance_below_the_gap": null, "electronic_polarisability_Å3_per_formula_unit": null, "electronic_permittivity_tensor": null, "born_charges_e": null}, "ground_state": {"method": "r²SCAN+rVV10", "program": "dft", "energy_above_hull_meV_per_atom": 0, "magnetic_order": "none"}, "notes_on_the_results": {"notes": ["The numbers that follow are only as calculated, and are too unsure to count as results. The response to a field didn't converge with the k-points of our usual mesh, and no finer one was run.", "Electronic permittivity ε∞, with the ions held: 11.70 along a, 11.65 along b and 5.15 along c, with a mean of 9.50. Well below the gap and above the vibrations, the mean gives a refractive index of 3.082, and the birefringence is 1.153. Light that passes straight through the layers has indices of 3.412 and 3.421, which differ by 0.008.", "Born charges in e, as means over directions: Pd −0.03 (principal values −0.26, −0.21 and +0.38), S +0.02 (principal values −0.67, −0.18 and +0.89).", "Where the gap without exact exchange is narrow or closed, as it is here, HSE06's electronic permittivity can be far off.", "The remaining notes are on the crystal's structure and ground state.", "Learned potentials relaxed some other structures of this formula and put them higher, and DFT didn't calculate them, so one may still be lower.", "In r²SCAN+rVV10, a gap as narrow as this crystal's is often half the real one, or less."]}, "run_times": {"this_property": ["HSE06 single point (12 atoms, 36 k-points): 37 s on 16 vCPUs (AMD EPYC).", "HSE06 DFPT permittivity and Born charges with their ground state (12 atoms, 36 k-points): 20 min on 16 vCPUs (AMD EPYC).", "Together these used 5.4 vCPU-hours."]}}